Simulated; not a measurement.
{"formula": "CaZn3O4", "space_group": "Amm2", "property": "electric field gradients and quadrupole couplings", "method": {"name": "r²SCAN", "program": "dft", "known_error": "In our tests on 74 crystals, 83 quadrupole couplings of various elements lay typically 10% from the measured ones, and within 25% four times in five, though small ones can be far off."}, "notes": ["The gradients are for atoms at rest. Vzz is the tensor's principal value of largest size. A coupling is the size of eQVzz/h, for the isotope's tabulated quadrupole moment Q (Stone, IAEA, INDC(NDS)-0833, 2021). A site's number counts its element's sites in the structure's order.", "The remaining notes are on the crystal's structure and ground state.", "The gap of an oxide of Zn, Cd, In or tetravalent Sn in r²SCAN is often half the real one."], "caution": "Some of these results are doubtful; see the notes after them.", "values": {"sites": {"Ca": {"Vzz_1e21_V_per_m2": -2.81, "asymmetry": 0.1, "isotope": "43Ca", "quadrupole_coupling_size_MHz": 2.77, "highest_NQR_line_MHz": 0.593}, "Zn1": {"Vzz_1e21_V_per_m2": 2.84, "asymmetry": 0.01, "Vzz_axis": "along a", "isotope": "67Zn", "quadrupole_coupling_size_MHz": 8.37, "highest_NQR_line_MHz": 2.51}, "Zn2": {"Vzz_1e21_V_per_m2": 10.3, "asymmetry": 0.08, "Vzz_axis": "at 82° to its shortest bond (to O)", "isotope": "67Zn", "quadrupole_coupling_size_MHz": 30.4, "highest_NQR_line_MHz": 9.12}, "O1": {"Vzz_1e21_V_per_m2": -2.72, "asymmetry": 0.13, "isotope": "17O", "quadrupole_coupling_size_MHz": 1.68, "highest_NQR_line_MHz": 0.503}, "O2": {"Vzz_1e21_V_per_m2": 6.88, "asymmetry": 0.99, "isotope": "17O", "quadrupole_coupling_size_MHz": 4.26, "highest_NQR_line_MHz": 1.13}, "O3": {"Vzz_1e21_V_per_m2": -7.15, "asymmetry": 0.04, "isotope": "17O", "quadrupole_coupling_size_MHz": 4.43, "highest_NQR_line_MHz": 1.33}}}, "structure": {"cell": {"a": 3.318, "b": 7.494, "c": 8.043}, "sites": [["Ca", "2a", 0, 0, 0], ["Zn", "2a", 0, 0, 0.3939], ["Zn", "4e", 0.5, 0.202, 0.6757], ["O", "2b", 0.5, 0, 0.2429], ["O", "2b", 0.5, 0, 0.8198], ["O", "4d", 0, 0.2042, 0.5461]], "relaxed_in": "r²SCAN", "starting_structure": "a calculated one from the Alexandria database"}, "ground_state": {"method": "r²SCAN", "program": "dft", "energy_above_hull_meV_per_atom": 97, "magnetic_order": "none"}, "notes_on_the_results": {"notes": ["Where the asymmetry is near 1, Vzz's sign and axis say little."]}, "run_times": {"this_property": ["r²SCAN single point with electric field gradients (8 atoms, 400 k-points): 13 s on 4 vCPUs (AMD EPYC)."]}}